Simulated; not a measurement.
{"formula": "Mg2PdZn5", "space_group": "I4/mmm", "property": "electric field gradients and quadrupole couplings", "method": {"name": "r²SCAN", "program": "our DFT code", "known_error": "In our tests on 74 crystals, 83 quadrupole couplings of various elements lay typically 10% from the measured ones, and within 25% four times in five, though small ones can be far off."}, "notes": ["The gradients are for atoms at rest. Vzz is the tensor's principal value of largest size. A coupling is the size of eQVzz/h, for the isotope's tabulated quadrupole moment Q (Stone, IAEA, INDC(NDS)-0833, 2021). A site's number counts its element's sites in the structure's order.", "The gradient at Pd is what is left of large parts that cancel. In our repeats of gradients over 0.3 × 10²¹ V/m² that passed our other checks, our DFT code's and VASP's sizes differed by over a quarter at 3 of 36 sites of Pd and 12 of 55 of Pt."], "caution": "Some of these results are doubtful; see the notes after them.", "structure": {"cell": {"a": 5.493, "c": 8.069}, "sites": [["Mg", "4c", 0, 0.5, 0], ["Pd", "2a", 0, 0, 0], ["Zn", "2b", 0, 0, 0.5], ["Zn", "8f", 0.25, 0.25, 0.25]], "relaxed_in": "r²SCAN", "starting_structure": "a calculated one from the Alexandria database"}, "values": {"sites": {"Mg": {"Vzz_1e21_V_per_m2": -0.58, "asymmetry": 0.15, "isotope": "25Mg", "quadrupole_coupling_size_MHz": 2.8, "highest_NQR_line_MHz": 0.837}, "Pd": {"Vzz_1e21_V_per_m2": -1.07, "asymmetry": 0.0, "isotope": "105Pd", "quadrupole_coupling_size_MHz": 17.0, "highest_NQR_line_MHz": 5.11}, "Zn1": {"Vzz_1e21_V_per_m2": -0.25, "asymmetry": 0.0, "Vzz_axis": "along c", "isotope": "67Zn", "quadrupole_coupling_size_MHz": 0.726, "highest_NQR_line_MHz": 0.218}, "Zn2": {"Vzz_1e21_V_per_m2": -1.96, "asymmetry": 0.4, "Vzz_axis": "towards a neighbouring Pd", "isotope": "67Zn", "quadrupole_coupling_size_MHz": 5.8, "highest_NQR_line_MHz": 1.69}}}, "ground_state": {"method": "r²SCAN", "program": "our DFT code", "energy_above_hull_meV_per_atom": 112, "magnetic_order": "none"}, "notes_on_the_results": {"notes": ["At Zn1, a coarser mesh of k-points changes the gradient by 18%.", "At Mg and Pd, a coarser mesh of k-points may change the gradient by up to a quarter, or by 0.04 × 10²¹ V/m² where it is small."]}, "run_times": {"this_property": ["Our DFT code, r²SCAN single point with electric field gradients (8 atoms, 15×15×15 k-mesh): 13 s on 16 vCPUs (AMD EPYC).", "Our DFT code, r²SCAN single point with electric field gradients (8 atoms, 1,600 k-points): 14 s on 4 vCPUs (AMD EPYC).", "Together these used 4.4 vCPU-minutes."]}}